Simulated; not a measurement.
{"subject": "ZnO with Cd on 6.25% of the Zn sites (2.6×10²¹ cm⁻³)", "series": ["Dopants on 6.25% of the Zn sites of ZnO (2.6×10²¹ cm⁻³)", "Cd on Zn in ZnO"], "host": {"name": "ZnO", "space_group": "P6_3mc", "conventional_vectors_ang": {"a": [3.235, 0.0, 0.0], "b": [-1.618, 2.802, 0.0], "c": [0.0, 0.0, 5.212]}, "about": "Its lattice was relaxed beforehand in our DFT code, with r²SCAN.", "conduction_edge_at": "Γ", "valence_edge_at": "Γ"}, "cell": {"about": "One neutral dopant in a periodic cell with the undoped lattice, so the dopants form an ordered array, all of them substitutional, with no pairs, clusters or compensating defects. It doesn't show whether so much can be dissolved, or how much of it would be active in a real sample. In particular, one neutral dopant can't form a negative DX centre by taking another's electron.", "formula": "Zn15O16Cd", "nearest_dopants_apart_ang": 6.5, "vectors_ang": [[6.471, 0.0, 0.0], [3.235, 5.604, 0.0], [0.0, 0.0, 10.423]]}, "structure": {"method": "r²SCAN in VASP 6.6.1 (our patched build), on a k-mesh of 4×4×4, shifted off Γ, with our own optimiser. PBEsol first relaxed 6 starts with no symmetry in a cell of 72 atoms: the dopant on its site, with its neighbours moved out or in, with a bond broken in either of two ways, and shaken. r²SCAN then relaxed the lowest few there, each with the symmetry that it nearly had, and the best once more with no symmetry and a bond stretched. The lowest, and up to three others that might be lower at this concentration, were then relaxed in this cell. A form with less symmetry is taken only if it's lower by about 0.03 eV. In r²SCAN, a dopant whose valence differs from the replaced atom's began with a moment, and unless one is given lost it, or was lower without it. A hybrid's own relaxation, which wasn't run, might trap a carrier that this leaves free.", "site": "Zn site, beside 4 O", "point_group": "3m", "keeps_the_site's_symmetry": true, "dopant's_move_ang": 0.05, "bonds_ang": ["O 2.131", "O 2.131", "O 2.131", "O 2.160"], "the_replaced_atom's_bonds_ang": ["O 1.971", "O 1.971", "O 1.971", "O 1.978"], "atoms_near_the_dopant_ang": ["Cd 0.000 0.000 0.000", "O -1.725 -0.996 -0.759", "O 0.000 1.992 -0.759", "O 1.725 -0.996 -0.759", "O 0.000 0.000 2.160", "Zn -1.648 -0.952 2.611", "Zn 0.000 1.903 2.611", "Zn 1.648 -0.952 2.611"]}, "lattice_strain": {"method": "r²SCAN in VASP 6.6.1 (our patched build): the doped cell's stress, less the undoped cell's and corrected for the plane waves' cutoff and the forces left on its atoms, over the host's stiffness. This is the strain that would free the cell, to first order, averaged over the dopant's orientations. It includes the free carriers' own effect. The bands below are at the undoped lattice, and the gap's further change is the undoped host's under this strain, in r²SCAN.", "known_error": "Against measured lattices, for 17 dopants in Si, Ge, diamond, GaAs, GaSb and two oxides, the median error in the strain over the dopants' density was 0.25 Å³, or 9%, with every sign right, which passed our check. In those oxides, Nb's in SrTiO₃ was 1% too large, and Sn's in In₂O₃ 37% too small. It has no layered host.", "mean_linear_strain_percent": 0.675, "by_axis_percent": {"across c": 0.656, "along c": 0.711}, "linear_strain_over_the_dopants'_density_ang3": 2.55, "gap's_further_change_eV": -0.031}, "bands": {"method": "Each method is a self-consistent run in VASP 6.6.1 (our patched build) on the structure above, with a Gaussian smearing of 0.08 eV and no spin–orbit coupling. Our own script unfolds its orbitals by projecting them on the host's Bloch states. A doped cell's band edge is where most of the weight of the host's edge state has gone, so the dopant's own states may lie in the gap beyond it. Where the dopant splits degenerate states, an edge or valley is the mean of those that fold onto one k-point of the cell. Changes are from the same cell with no dopant, and an edge's own shift is against the mean potential at the cores of the host's atoms beyond the dopant's neighbours. A share on an atom is that of the weight within all the atoms' spheres. Carriers count as free where over half of their orbital (or 35%, if that gives a whole number of them) lies on the host's few states nearest the edge, or nearly all on its nearest dozen, and the edge itself holds some. Two filled orbitals that share one such state evenly count as one. The plane waves reach 430 eV, with the PAW files Cd_GW, O_GW and Zn_GW. The array folds host states near the conduction edge onto each other, and the dopant's self-consistent potential mixes them. The scattering potential is the root-mean-square matrix element between those that first become nearly level, about 1.05 eV from the edge and 0.60 Å⁻¹ apart, times the cell's volume. Where a second band is nearly level at the same wavevector, the mean includes the element with it too, which may be zero by symmetry. In the Born approximation the rate of scattering between them goes as its square. It isn't a mobility, and says nothing of scattering between other states. It's left out where the dopant mixes them strongly with further levels.", "known_error": "For 11 isovalent dopants in tetrahedral hosts and In₂O₃, HSE06's change of gap, with the lattice free, always had the measured sign, and a median error of 0.02 eV, or 18% (15 to 34% in the meta-GGAs). It missed our check on the differences between one host's dopants. In our tests on F in ZnO and Al in Si, a cutoff of 620 eV with finer grids moved the meta-GGAs' change of gap, Fermi level and mass by at most 1%. For Al in 54 atoms of Si, a finer k-mesh moved HSE06's by 3%, 1% and under 1%. The array's shape matters. For 147 dopants in two shapes of cell, scaled to one concentration, r²SCAN's change of gap differed by a median of 0.012 eV (28% of it), and for one in ten by over 0.04 eV, or more than its own size.", "HSE06, a screened hybrid": {"k_mesh": "3×3×3, through Γ", "spin": "It was run without spin.", "outcome": "It gives no free carriers.", "undoped_gap_eV": 2.514, "gap_change_eV": -0.141, "conduction_edge": {"shift_eV": -0.078, "weight_kept_percent": 99, "on_the_dopant_percent": 6.7}, "valence_edge": {"shift_eV": 0.063, "weight_kept_percent": 92, "on_the_dopant_percent": 2.9}, "gap_between_the_cell's_filled_and_empty_bands_at_the_k_points_run_eV": 2.373, "conduction_band_at_the_level_that_one_electron_for_each_dopant_would_reach": {"slope_over_the_undoped_band's": 0.99, "with_only_the_seven_nearest_put_down_to_the_array": 0.99, "with_the_array's_own_slowing": 0.98, "weight_kept_percent": 97, "on_the_dopant_percent": 6.7, "mostly_in_its_shell": "s", "on_the_replaced_atom_when_undoped_percent": 2.7}, "scattering_potential_for_electrons_eV_ang3": 49.0}, "r²SCAN, a meta-GGA": {"k_mesh": "6×6×6, shifted off Γ", "spin": "It was run without spin.", "outcome": "It gives no free carriers.", "undoped_gap_eV": 1.232, "gap_change_eV": -0.118, "conduction_edge": {"shift_eV": -0.063, "weight_kept_percent": 99, "on_the_dopant_percent": 6.6}, "valence_edge": {"shift_eV": 0.054, "weight_kept_percent": 94, "on_the_dopant_percent": 2.3}, "gap_between_the_cell's_filled_and_empty_bands_at_the_k_points_run_eV": 1.115, "conduction_band_at_the_level_that_one_electron_for_each_dopant_would_reach": {"slope_over_the_undoped_band's": 0.99, "with_only_the_seven_nearest_put_down_to_the_array": 0.99, "with_the_array's_own_slowing": 0.98, "weight_kept_percent": 97, "on_the_dopant_percent": 6.2, "mostly_in_its_shell": "s", "on_the_replaced_atom_when_undoped_percent": 2.6}, "scattering_potential_for_electrons_eV_ang3": 42.0}, "TASK, a meta-GGA made for band gaps": {"k_mesh": "6×6×6, shifted off Γ", "spin": "It was run without spin.", "outcome": "It gives no free carriers.", "undoped_gap_eV": 2.068, "gap_change_eV": -0.143, "conduction_edge": {"shift_eV": -0.086, "weight_kept_percent": 99, "on_the_dopant_percent": 7.5}, "valence_edge": {"shift_eV": 0.057, "weight_kept_percent": 94, "on_the_dopant_percent": 2.2}, "gap_between_the_cell's_filled_and_empty_bands_at_the_k_points_run_eV": 1.925, "conduction_band_at_the_level_that_one_electron_for_each_dopant_would_reach": {"slope_over_the_undoped_band's": 0.99, "with_only_the_seven_nearest_put_down_to_the_array": 0.98, "with_the_array's_own_slowing": 0.97, "weight_kept_percent": 97, "on_the_dopant_percent": 7.6, "mostly_in_its_shell": "s", "on_the_replaced_atom_when_undoped_percent": 2.7}, "scattering_potential_for_electrons_eV_ang3": 53.0}, "LAK, a meta-GGA made for gaps and bonding": {"k_mesh": "6×6×6, shifted off Γ", "spin": "It was run without spin.", "outcome": "It gives no free carriers.", "undoped_gap_eV": 1.464, "gap_change_eV": -0.118, "conduction_edge": {"shift_eV": -0.064, "weight_kept_percent": 99, "on_the_dopant_percent": 7.1}, "valence_edge": {"shift_eV": 0.054, "weight_kept_percent": 94, "on_the_dopant_percent": 2.2}, "gap_between_the_cell's_filled_and_empty_bands_at_the_k_points_run_eV": 1.347, "conduction_band_at_the_level_that_one_electron_for_each_dopant_would_reach": {"slope_over_the_undoped_band's": 0.99, "with_only_the_seven_nearest_put_down_to_the_array": 0.99, "with_the_array's_own_slowing": 0.98, "weight_kept_percent": 97, "on_the_dopant_percent": 6.8, "mostly_in_its_shell": "s", "on_the_replaced_atom_when_undoped_percent": 2.7}, "scattering_potential_for_electrons_eV_ang3": 45.0}, "agreement": "The methods agree on the number of free carriers. At the undoped lattice the gap narrows in HSE06, r²SCAN, TASK and LAK."}, "run_times": ["PBEsol relaxation of a doped cell in VASP, 6 runs (72 atoms): 440 to 982 s each on 8 vCPUs (AMD EPYC, Intel Xeon).", "r²SCAN relaxation of a doped cell in VASP, 2 runs (72 atoms): 1,308 to 3,282 s each on 32 vCPUs (AMD EPYC).", "r²SCAN relaxation of a doped cell in VASP (32 atoms): 568 s on 16 vCPUs (AMD EPYC).", "r²SCAN stress of the doped cell in VASP (32 atoms): 693 s on 16 vCPUs (Intel Xeon).", "r²SCAN stress of the undoped cell in VASP (32 atoms): 1,227 s on 16 vCPUs (AMD EPYC).", "r²SCAN bands of the doped cell in VASP (32 atoms): 565 s on 16 vCPUs (Intel Xeon).", "r²SCAN bands of the undoped cell in VASP (32 atoms): 494 s on 16 vCPUs (AMD EPYC).", "TASK bands of the doped cell in VASP (32 atoms): 685 s on 16 vCPUs (Intel Xeon).", "TASK bands of the undoped cell in VASP (32 atoms): 482 s on 16 vCPUs (AMD EPYC).", "LAK bands of the doped cell in VASP (32 atoms): 335 s on 16 vCPUs (AMD EPYC).", "LAK bands of the undoped cell in VASP (32 atoms): 256 s on 16 vCPUs (AMD EPYC).", "HSE06 bands of the doped cell in VASP (32 atoms): 3,236 s on 32 vCPUs (AMD EPYC).", "HSE06 bands of the undoped cell in VASP (32 atoms): 2,194 s on 32 vCPUs (Intel Xeon)."]}